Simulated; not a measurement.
{"series": "infrared bands: on bare monoclinic HfO₂(-111): HfCl₄ loses one Cl after another, the first as it arrives from the gas", "what_changes": "the number of ligands already lost", "about": "These values are gathered from the members' own records, and the series may have further members that aren't given here. A pair of members is compared in the methods that have both. The methods disagree on it if two put it in opposite orders, each by more than any stated margin, and it's otherwise too close to tell if one is within that margin. Signs are counted likewise. A percentage is null where the mean size is within the margin. Agreement between methods doesn't show that they're right.", "quantities": [{"quantity": "the harmonic wavenumber of the highest heavy-atom stretch of Hal on M, after the step, in cm⁻¹", "methods_and_checks": ["Plane-wave PAW DFT on slabs in VASP 6.6.1, with each method's force constants at its own minimum, for the atoms around the named group alone. In the quantity's name, M stands for an added group's central atom, A for one of the face's own atoms other than C, N, O or a chalcogen, and Hal for a halogen. A mean is over r²SCAN+rVV10's modes of that motion, by our code's assignment, whatever their phase or intensity, so neither it nor a highest mode need be where a member's band peaks. The other methods' modes are matched to those. Anharmonicity, which these values lack, lowers a stretch of H by about 4%, or more if it's hydrogen-bonded. Against 27 measured bands of groups on oxides and nitrides, mostly as powders or films, r²SCAN+rVV10's wavenumbers (with anharmonicity for stretches of H, and otherwise harmonic) are a median 1.5% off, or 27 cm⁻¹, with 11 too high. 25 are within 6%, and the worst is 9% off. Of 24 differences of 20 cm⁻¹ or more between like bands, 19 have the right sign, and their median error is 60%. 2 more measured bands couldn't be matched with a calculated one. 1 hadn't finished, and couldn't turn the verdict. That missed our marks, which were a median of 2.5%, nine in ten within 6%, four signs in five, and differences to 50%."], "members": [{"member": "0", "note": "Here it's the highest heavy-atom stretch of Cl on Hf. Its own record lists a doubt.", "r²SCAN+rVV10": 398.0, "rev-vdW-DF2": 389.0, "PBEsol": 394.0}, {"member": "1", "note": "Here it's the highest heavy-atom stretch of Cl on Hf. Its own record lists a doubt.", "r²SCAN+rVV10": 390.0, "rev-vdW-DF2": 379.0, "PBEsol": 383.0}], "agreement": {"margin": 10.0, "all methods": {"on_each_member's_sign": {"agree": 2, "disagree": 0}, "on_each_pair's_order": {"agree": 0, "disagree": 0, "too_close_to_tell": 1}}, "rev-vdW-DF2 against r²SCAN+rVV10": {"on_each_member's_sign": {"agree": 2, "disagree": 0}, "on_each_pair's_order": {"agree": 0, "disagree": 0, "too_close_to_tell": 1}, "mean_difference": -10.0, "mean_absolute_difference_as_percent_of_the_mean_size": 2.5, "mean_absolute_difference_in_changes_between_members_as_percent_of_their_mean_size": null}, "PBEsol against r²SCAN+rVV10": {"on_each_member's_sign": {"agree": 2, "disagree": 0}, "on_each_pair's_order": {"agree": 0, "disagree": 0, "too_close_to_tell": 1}, "mean_difference": -5.5, "mean_absolute_difference_as_percent_of_the_mean_size": 1.4, "mean_absolute_difference_in_changes_between_members_as_percent_of_their_mean_size": null}}}]}